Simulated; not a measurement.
{"formula": "CuPtPS2", "space_group": "Cmc2_1", "property": "piezoelectric response", "method": {"name": "r²SCAN, from the Berry phases and stresses of strained cells, the Born charges and the vibrations at Γ, at 0 K", "program": "dft", "known_error": "In our tests of r²SCAN on three crystals like wurtzite, d₃₃ was 2 to 20% from the measured one, and a soft crystal's coefficients, or those whose electrons' and atoms' parts largely cancel, can be much further off."}, "notes": ["The coefficients are the independent ones of one domain, in Voigt's notation, with x along a and y in the plane of a and b. e is for a held strain, and d for a free crystal. Both change sign in the inverted crystal.", "The values leave out spin–orbit coupling.", "The remaining notes are on the crystal's structure and ground state.", "r²SCAN puts Cu's and Ag's filled d levels too high, so such a compound's gap is typically 0.6 to 1.1 eV too narrow, and can close."], "caution": "Some of these results are doubtful; see the notes after them.", "structure": {"cell": {"a": 3.684, "b": 15.705, "c": 5.734}, "sites": [["Cu", "4a", 0, 0.0501, 0], ["Pt", "4a", 0, 0.3177, 0.017], ["P", "4a", 0, 0.2685, 0.4093], ["S", "4a", 0, 0.0846, 0.621], ["S", "4a", 0, 0.3784, 0.628]], "relaxed_in": "r²SCAN", "starting_structure": "a calculated one, made by putting other elements into a structure from the Materials Project or the Crystallography Open Database and relaxing it with the learned potential PET-OMat"}, "values": {"largest_longitudinal_e_C_per_m2": 0.27, "largest_longitudinal_d_pC_per_N": 1.8, "largest_shear_d_pC_per_N": 5.2, "size_of_hydrostatic_d_pC_per_N": 0.2, "largest_longitudinal_g_mV_m_per_N": 10.7, "largest_thickness_coupling_k2_percent": 0.1, "largest_shear_thickness_coupling_k2_percent": 0.5, "largest_clamped_film_e31f_C_per_m2": 0.48, "largest_harvesting_figure_GPa": 1.3, "e_C_per_m2": {"e15": 0.04, "e24": -0.07, "e31": 0.41, "e32": -0.09, "e33": -0.27}, "d_pC_per_N": {"d15": 0.8, "d24": -1.9, "d31": 3.4, "d32": -1.8, "d33": -1.3}, "elastic_constants_GPa": {"C11": 209, "C12": 110, "C13": 65.7, "C22": 201, "C23": 67.7, "C33": 274, "C44": 35.6, "C55": 55.2, "C66": 58.7}}, "ground_state": {"method": "r²SCAN", "program": "dft", "energy_above_hull_meV_per_atom": 0, "magnetic_order": "none"}, "notes_on_the_results": {"notes": ["Those differ slightly, which adds to the error of any difference between the runs, and can by itself fail a check.", "The longitudinal e is largest in size along c, at −0.27 C/m². Of that, +0.12 comes from the electrons with the atoms held, and −0.39 from the atoms' shifts, to which the vibration at 295 cm⁻¹ (81% S, by kinetic energy) gives −0.20.", "A plate's most nearly longitudinal thickness vibration has a coupling k² of up to 0.1%, with the plate's normal along c. Along it, the static permittivity with the cell held is 20.2, and the stiffness against stretching is 274 GPa. A shear thickness vibration's k² is up to 0.5%, with the normal along (x, y, z) = (0.57, 0.00, 0.82). Its motion is along (x, y, z) = (0.91, 0.00, −0.42), with an e of 0.26 C/m² in size and a stiffness at zero field of 79.3 GPa. The static permittivity along that normal is 20.3.", "In a film that its substrate holds in the plane, the transverse coefficient e₃₁,f, which is the charge on its faces for a stretch in the plane, is up to 0.48 C/m² in size, with the film's normal along c. With that normal, e₃₁,f is +0.48 C/m² for a stretch along (x, y, z) = (1.00, 0.00, 0.00), against −0.02 for one across that. Of the +0.48, +0.20 comes from the electrons with the atoms held, and +0.28 from the atoms' shifts, to which the vibration at 377 cm⁻¹ (78% P and 15% S, by kinetic energy) gives +0.21. The harvesting figure e₃₁,f²/ε is up to 1.3 GPa, with the normal along c, where the film's relative permittivity is 20.2.", "In size, the largest longitudinal d is 1.8 pC/N, along (x, y, z) = (0.00, 0.69, 0.72). The largest voltage coefficient g of a plate with electrodes on its faces, which is d over the free crystal's permittivity, both along its normal, is 10.7 mV m/N, along (x, y, z) = (0.00, 0.73, 0.69). The largest shear coefficient of any cut is 5.2 pC/N in size, with the field along c, and the shear in the plane normal to the field. The hydrostatic coefficient, which is the polarisation that an equal pressure on all sides gives, is 0.2 pC/N in size. For a field along the polar axis, in whichever sense gives the larger result, the least of the three principal strain coefficients is −1.8 pC/N."]}, "run_times": {"this_property": ["r²SCAN DFPT Γ-point phonons, permittivity and Born charges with their ground state (10 atoms, 240 k-points, 1,080-point k-mesh for the density and further k-points of its own for the field's response): 2.1 min on 16 vCPUs (AMD EPYC).", "r²SCAN single point with Berry-phase polarisation, 5 runs (10 atoms, 1,152 k-points): 22 to 29 s each on 16 vCPUs (AMD EPYC), summing to 2.1 min.", "r²SCAN single point with Berry-phase polarisation, 2 runs (10 atoms, 1,152 k-points): 87 s to 1.7 min each on 16 vCPUs (AMD EPYC).", "Together these used 2.0 vCPU-hours."]}}